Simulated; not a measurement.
{"material": "amorphous SiO₂/largely crystalline HfO₂ with an oxide layer of 75% La and 25% Tc", "family": "dipole layers between amorphous silica and largely crystalline hafnia", "design": {"dopant": "La", "codopant": "Tc", "share": 25}, "added_cations_1e14_per_cm2": {"La": 5.44, "Tc": 1.81}, "method": "Learned potentials made this structure. NEP89 quenched the two films, and PET-MAD relaxed them, and then, with every mass set to 25 u, melted the middle of the stack at 5000 K, held it at 3200 K for 4.5 ps, cooled it to 1400 K in 9 ps and then to 100 K, and relaxed it. r²SCAN at 500 eV (PAW, Γ point, dipole correction) then relaxed it for up to 12 steps, towards 0.12 eV/Å. Atoms tagged 0 stayed where the potentials put them, and those tagged 2 moved as one body. The undoped stacks' and crystalline oxides' values were calculated beforehand in the DFT code, with the same PAW files. A threshold shift is the vacuum step of a blank, which is the same stack with a layer of HfO₂, less this stack's. In trials with Tc alone, no chain of bonds joined the silica to the hafnia in 8 of 11 cells. The shift of such a cell is that of two separate faces with the oxide between them, and not of a bonded gate stack.", "check_against_measurements": "This method missed its check: for six elements, differences between mean shifts were 0.32 V off, where 0.25 was allowed and predicting no change gives 0.44. That supports a large change's direction, and not its size. The other quantities are unchecked. No measured shift was compared for Tc.", "limits": "There is no silicon channel, gate metal or fixed charge, and the layer was put at the interface by hand. The potentials have no explicit long-range electrostatics. PET-MAD's energies favour large dipoles more than r²SCAN's do, so it probably exaggerates differences between layers. The slab's free faces can set its gap. The melt's height is fixed by an assumed volume for each oxide, which the added thickness mostly repeats.", "note": "This is one small glass. Its step scatters from glass to glass by 0.6 to 1.2 V, depending on the layer, so only the mean of many is a prediction. A state's shares are as the DFT code divides it among the atoms, and another division would give other shares.", "zero_of_the_shifts": "The blank only adds HfO₂ to HfO₂, which should shift nothing, yet its vacuum step lies 0.26 ± 0.05 V from that of the stack with no layer, for an unknown cause. So the zero of these shifts is unsure by about that much, and those from the blank were mostly more negative than the measured ones.", "threshold_shift_of_all_cells_V": {"mean": -0.511, "standard_error": 0.071, "cells": 113, "mean_from_the_stack_with_no_layer": -0.247}, "r2SCAN": {"vacuum_step_hafnia_less_silica_eV": -0.103, "slab_gap_eV": 0.859, "highest_filled_state_shares": {"Si": 0.0, "O": 0.96, "Hf": 0.04, "La": 0.0, "Tc": 0.0}, "lowest_empty_state_shares": {"Si": 0.0, "O": 0.5, "Hf": 0.0, "La": 0.03, "Tc": 0.48}, "threshold_shift_V": -1.293, "largest_force_left_eV_per_angstrom": 0.818, "dopants": {"La": {"effective_coordination_number": 5.62, "oxygen_bond_angstrom": 2.447, "share_of_its_oxygens_on_Si": 0.39, "share_of_its_oxygens_on_Hf": 0.52}, "Tc": {"effective_coordination_number": 3.93, "oxygen_bond_angstrom": 1.711, "share_of_its_oxygens_on_Si": 0.12, "share_of_its_oxygens_on_Hf": 0.0}}, "Si_O_Si_bridges": 42, "oxygens_on_one_Si": 12, "O_O_bonds": 0}, "structure_from_the_learned_potentials": {"cell_angstrom": [10.5, 10.5, 30.0], "elements": "Si O O Si O O O O O O O O O O Si O O O O Si O Si O Si O O O Si O O Si O Si Si O O O O O Si O O Si Si Si Si Si O O O O O O Si Si O O O Si Si Si Si O O O O O O Si Si O O O O Hf O O Hf Hf O O Hf O O O O O Hf Hf O O Hf Hf O O Hf O O O O O Hf O O O Hf Hf Hf O O Hf O O O Hf O O O O O O O O Hf O Hf Hf Hf Hf O O O O O O O O Hf Hf Hf Hf O O O O O La Tc O O La La O O O La O O O O La La O O O Tc O O", "tags": "100111110011010010000000101011011001100100010100000110010011110011111001221221222221111112221121211121212221121212221122112211212111221212221111111111111111111111111111", "positions_angstrom": [[5.099, 4.589, 9.566], [6.033, 1.217, 6.194], [3.886, 8.082, 8.51], [0.74, 6.454, 10.451], [7.075, 9.503, 12.479], [3.087, 7.921, 13.912], [9.689, 6.776, 13.914], [6.226, 3.363, 9.812], [4.447, 2.524, 7.921], [1.002, 2.716, 5.158], [0.781, 9.451, 13.877], [8.568, 2.332, 11.234], [8.086, 0.843, 7.88], [1.44, 7.697, 9.635], [3.244, 1.565, 8.451], [6.092, 9.52, 7.727], [6.504, 3.668, 12.354], [9.304, 9.105, 7.929], [6.905, 5.936, 5.923], [1.547, 9.244, 5.761], [5.449, 5.414, 8.173], [9.769, 4.477, 8.39], [0.288, 3.91, 7.29], [2.596, 6.413, 5.884], [9.656, 4.637, 12.458], [10.462, 9.365, 5.482], [10.08, 0.807, 9.594], [6.982, 0.121, 6.897], [1.754, 5.806, 11.523], [3.497, 4.178, 9.822], [2.14, 1.703, 5.772], [7.582, 6.152, 12.294], [4.953, 3.334, 16.087], [4.805, 9.402, 8.698], [7.857, 9.764, 5.828], [9.12, 3.217, 9.083], [7.947, 0.146, 14.864], [8.753, 5.523, 7.7], [1.642, 5.239, 5.286], [2.483, 3.14, 10.691], [5.622, 3.816, 6.022], [9.032, 7.354, 5.866], [8.516, 5.862, 6.136], [9.869, 2.314, 10.197], [4.952, 2.414, 6.37], [9.182, 6.282, 12.497], [9.152, 8.893, 6.294], [4.192, 6.049, 5.865], [2.104, 0.169, 5.22], [2.278, 7.878, 5.179], [9.487, 4.816, 5.275], [2.891, 1.729, 9.993], [5.335, 10.037, 14.303], [5.515, 5.344, 6.537], [2.284, 7.912, 8.262], [5.389, 9.518, 10.241], [2.138, 6.531, 7.439], [2.01, 1.713, 7.408], [8.928, 10.381, 8.887], [6.879, 9.612, 14.131], [6.182, 5.339, 12.254], [6.972, 2.691, 11.1], [3.814, 0.082, 8.288], [1.738, 9.137, 7.365], [0.151, 5.349, 9.433], [7.968, 9.932, 10.108], [5.465, 5.583, 10.81], [2.996, 3.169, 12.215], [6.678, 10.116, 11.045], [0.465, 4.179, 5.7], [3.65, 2.209, 5.423], [6.258, 1.22, 11.383], [7.156, 10.156, 24.776], [1.908, 3.145, 24.793], [5.363, 8.398, 20.618], [1.908, 10.149, 24.781], [4.352, 6.642, 24.842], [0.193, 10.182, 19.046], [5.781, 3.145, 23.302], [9.596, 3.149, 24.839], [7.156, 3.152, 24.769], [0.536, 10.15, 23.31], [9.597, 6.652, 24.833], [0.943, 1.608, 18.891], [8.99, 0.747, 19.844], [1.999, 9.799, 18.006], [6.399, 9.861, 17.177], [7.058, 4.906, 20.728], [10.277, 6.335, 19.252], [1.908, 6.652, 24.792], [4.352, 3.14, 24.837], [0.538, 3.151, 23.318], [2.415, 5.532, 20.785], [8.354, 5.988, 19.76], [9.921, 4.9, 23.024], [4.765, 2.99, 19.415], [1.944, 8.397, 22.83], [0.946, 10.426, 20.934], [3.678, 1.235, 19.699], [5.909, 6.53, 21.239], [7.193, 8.399, 22.825], [7.602, 8.442, 18.008], [9.919, 8.401, 23.018], [0.562, 6.293, 21.145], [1.947, 4.902, 22.837], [8.451, 8.4, 24.407], [3.2, 1.392, 24.415], [7.222, 1.301, 20.626], [4.414, 8.9, 18.946], [7.194, 4.907, 22.821], [1.995, 1.668, 20.7], [4.351, 10.142, 24.84], [0.9, 4.426, 14.74], [9.597, 10.15, 24.833], [8.447, 1.4, 24.404], [7.191, 1.4, 22.818], [9.185, 7.122, 17.387], [6.503, 6.948, 17.401], [9.92, 1.403, 23.02], [4.664, 1.393, 23.018], [1.813, 5.927, 18.899], [6.045, 4.533, 19.031], [4.67, 4.896, 23.027], [3.2, 8.392, 24.415], [3.156, 3.687, 20.418], [2.623, 7.882, 18.593], [8.448, 4.9, 24.407], [9.819, 2.775, 19.31], [5.782, 10.146, 23.307], [5.87, 3.021, 21.188], [7.276, 8.187, 14.801], [5.838, 10.285, 21.234], [1.944, 1.404, 22.83], [4.668, 8.394, 23.024], [0.564, 3.07, 21.081], [7.158, 6.651, 24.786], [8.253, 3.182, 20.503], [0.538, 6.65, 23.315], [5.787, 6.646, 23.312], [3.203, 4.893, 24.42], [7.551, 0.964, 16.769], [0.492, 8.202, 19.103], [3.475, 7.168, 20.475], [8.598, 4.146, 15.078], [10.083, 2.189, 13.831], [5.74, 4.727, 16.12], [4.108, 0.269, 17.624], [9.93, 3.839, 14.064], [4.176, 2.894, 17.442], [10.051, 4.506, 18.395], [7.777, 4.942, 17.418], [4.63, 1.631, 13.494], [9.908, 7.014, 11.257], [5.977, 2.04, 15.802], [7.18, 8.569, 19.831], [9.577, 8.449, 15.444], [3.025, 10.378, 12.431], [5.162, 5.771, 13.4], [3.928, 3.344, 14.806], [2.935, 0.139, 15.121], [2.862, 5.22, 13.374], [5.166, 7.071, 15.651], [6.27, 1.531, 18.856], [0.805, 2.967, 10.649], [9.094, 9.938, 17.424], [2.497, 9.552, 13.842], [3.265, 7.427, 16.808], [8.64, 2.416, 17.555]]}, "structure_after_r2SCAN": {"cell_angstrom": [10.5, 10.5, 30.0], "elements": "Si O O Si O O O O O O O O O O Si O O O O Si O Si O Si O O O Si O O Si O Si Si O O O O O Si O O Si Si Si Si Si O O O O O O Si Si O O O Si Si Si Si O O O O O O Si Si O O O O Hf O O Hf Hf O O Hf O O O O O Hf Hf O O Hf Hf O O Hf O O O O O Hf O O O Hf Hf Hf O O Hf O O O Hf O O O O O O O O Hf O Hf Hf Hf Hf O O O O O O O O Hf Hf Hf Hf O O O O O La Tc O O La La O O O La O O O O La La O O O Tc O O", "tags": "100111110011010010000000101011011001100100010100000110010011110011111001221221222221111112221121211121212221121212221122112211212111221212221111111111111111111111111111", "positions_angstrom": [[5.02, 4.614, 9.551], [6.033, 1.217, 6.194], [3.886, 8.082, 8.51], [0.687, 6.473, 10.462], [6.903, 9.598, 12.52], [2.148, 8.008, 13.523], [9.343, 7.048, 13.935], [6.155, 3.417, 9.836], [4.447, 2.524, 7.921], [1.002, 2.716, 5.158], [-0.016, 9.778, 13.686], [8.5, 2.43, 11.243], [8.086, 0.843, 7.88], [1.419, 7.693, 9.626], [3.244, 1.565, 8.451], [6.092, 9.52, 7.727], [6.447, 3.823, 12.355], [9.304, 9.105, 7.929], [6.905, 5.936, 5.923], [1.547, 9.244, 5.761], [5.449, 5.414, 8.173], [9.769, 4.477, 8.39], [0.288, 3.91, 7.29], [2.596, 6.413, 5.884], [9.466, 4.836, 12.646], [10.462, 9.365, 5.482], [10.022, 0.811, 9.649], [6.982, 0.121, 6.897], [1.673, 5.768, 11.505], [3.404, 4.203, 9.69], [2.14, 1.703, 5.772], [7.427, 6.321, 12.149], [3.608, 3.481, 15.948], [4.805, 9.402, 8.698], [7.857, 9.764, 5.828], [9.106, 3.206, 9.048], [6.53, 0.758, 14.642], [8.753, 5.523, 7.7], [1.642, 5.239, 5.286], [2.44, 3.18, 10.617], [5.622, 3.816, 6.022], [9.032, 7.354, 5.866], [8.516, 5.862, 6.136], [9.807, 2.336, 10.219], [4.952, 2.414, 6.37], [8.994, 6.49, 12.495], [9.152, 8.893, 6.294], [4.192, 6.049, 5.865], [2.104, 0.169, 5.22], [2.278, 7.878, 5.179], [9.487, 4.816, 5.275], [2.827, 1.74, 9.965], [4.666, 9.618, 13.896], [5.515, 5.344, 6.537], [2.284, 7.912, 8.262], [5.343, 9.564, 10.24], [2.138, 6.531, 7.439], [2.01, 1.713, 7.408], [8.893, 10.375, 8.914], [6.309, 9.737, 14.058], [6.036, 5.473, 12.21], [6.888, 2.782, 11.151], [3.814, 0.082, 8.288], [1.738, 9.137, 7.365], [0.086, 5.37, 9.45], [7.908, 9.96, 10.134], [5.291, 5.638, 10.778], [3.094, 3.185, 12.083], [6.603, 10.2, 11.057], [0.465, 4.179, 5.7], [3.65, 2.209, 5.423], [6.187, 1.296, 11.381], [5.892, 10.371, 24.568], [0.644, 3.36, 24.585], [4.208, 8.585, 20.348], [0.645, 10.364, 24.573], [3.088, 6.857, 24.634], [-1.054, 10.407, 18.905], [4.517, 3.36, 23.094], [8.332, 3.364, 24.631], [5.892, 3.367, 24.562], [-0.728, 10.365, 23.102], [8.334, 6.867, 24.625], [-0.294, 1.798, 18.72], [7.725, 0.942, 19.635], [0.71, 9.991, 17.726], [5.144, 9.983, 16.837], [5.796, 5.099, 20.508], [9.032, 6.51, 19.074], [0.644, 6.867, 24.584], [3.088, 3.355, 24.629], [-0.726, 3.366, 23.11], [1.182, 5.768, 20.604], [7.111, 6.098, 19.514], [8.657, 5.115, 22.816], [3.501, 3.201, 19.233], [0.681, 8.612, 22.622], [-0.291, 10.615, 20.745], [2.454, 1.445, 19.574], [4.682, 6.727, 21.008], [5.929, 8.614, 22.617], [6.489, 8.619, 17.582], [8.655, 8.616, 22.81], [-0.673, 6.533, 20.94], [0.684, 5.117, 22.629], [7.187, 8.615, 24.199], [1.936, 1.607, 24.207], [5.981, 1.515, 20.449], [3.167, 9.086, 18.71], [5.93, 5.122, 22.613], [0.756, 1.89, 20.528], [3.087, 10.357, 24.632], [0.616, 4.987, 14.958], [8.334, 10.365, 24.625], [7.184, 1.615, 24.196], [5.927, 1.616, 22.61], [8.051, 7.204, 17.216], [5.368, 7.105, 17.017], [8.656, 1.618, 22.812], [3.401, 1.608, 22.81], [0.588, 6.152, 18.694], [4.816, 4.688, 18.77], [3.406, 5.111, 22.819], [1.936, 8.607, 24.207], [1.909, 3.914, 20.208], [1.393, 8.079, 18.388], [7.184, 5.115, 24.199], [8.594, 3.009, 19.163], [4.518, 10.361, 23.099], [4.608, 3.223, 20.966], [6.945, 8.626, 15.035], [4.655, 10.46, 20.999], [0.68, 1.62, 22.622], [3.404, 8.609, 22.816], [-0.667, 3.302, 20.878], [5.894, 6.866, 24.578], [7.013, 3.369, 20.341], [-0.725, 6.866, 23.107], [4.523, 6.861, 23.104], [1.939, 5.108, 24.212], [6.341, 1.204, 16.764], [-0.751, 8.397, 18.774], [2.259, 7.373, 20.264], [8.261, 4.676, 15.263], [9.844, 2.678, 14.3], [4.023, 5.033, 15.792], [2.842, 0.487, 17.488], [9.659, 4.322, 14.365], [2.821, 3.046, 17.291], [8.866, 4.698, 18.214], [6.531, 5.083, 17.126], [4.291, 1.508, 13.559], [9.882, 7.086, 11.283], [4.906, 2.421, 15.838], [5.938, 8.696, 19.401], [9.254, 8.461, 15.744], [2.249, 10.536, 12.219], [5.015, 5.924, 13.35], [2.793, 3.016, 14.606], [2.403, -0.022, 14.923], [2.779, 5.104, 13.357], [4.002, 7.736, 15.454], [5.048, 1.688, 18.612], [0.754, 2.99, 10.66], [7.936, 10.179, 17.228], [1.682, 9.668, 13.563], [1.944, 7.751, 16.522], [7.413, 2.695, 17.408]]}, "run_times": ["melt and quench of 2 cells with the learned potential PET-MAD, 64 runs (168 atoms): 2,134 to 11,784 s each on 4 vCPUs (AMD EPYC, Intel Xeon).", "r²SCAN relaxation, 128 runs (168 atoms): 155 to 1,141 s each on 16 vCPUs (AMD EPYC, Intel Xeon).", "HSE06 single point, 4 runs (168 atoms): 984 to 2,833 s each on 16 vCPUs (AMD EPYC, Intel Xeon)."]}